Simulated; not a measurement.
{"formula": "Tl3Ce2NdS6", "space_group": "C2/m", "property": "band gap", "method": {"name": "HSE06, without phonons or spin–orbit coupling", "program": "our DFT code", "known_error": "We have no test on such magnets, and in our tests on 44 magnetic insulators of 3d metals HSE06 missed the measured gap by 0.7 eV on average."}, "notes": ["The least direct gap is taken within one spin.", "Spin–orbit coupling, which is left out, may narrow this gap.", "In our tests on 202 insulators with thallium, it took 0.15 eV off the gap in the median, and up to 1.0.", "Real 4f levels can lie within the gap, and absorb light below it.", "HSE06 with spin–orbit coupling isn't set up here for magnets.", "Coordinates of k are in the reciprocal axes of the conventional cell.", "The remaining notes are on the crystal's structure and ground state.", "Nd is calculated as trivalent, with its 4f electrons held in the core, so their moment and levels are left out. Its PAW file is pslibrary's, regenerated with an added f projector that was set by agreement with VASP.", "r²SCAN leaves the 4f electron of trivalent Ce at the Fermi level, which can make an insulator a metal. A partly filled 4f shell has several states in r²SCAN, and a calculation can end in one that is up to 0.1 eV per atom above the lowest.", "r²SCAN+rVV10 can choose the wrong magnetic order, or give one to a crystal that really has none."], "caution": "The crystal's structure or ground state is in some doubt; see the notes after the results.", "structure": {"cell": {"a": 7.238, "b": 12.537, "c": 7.78, "beta": 108.07}, "sites": [["Tl", "2a", 0, 0, 0], ["Tl", "4g", 0, 0.3334, 0], ["Ce", "4h", 0, 0.1667, 0.5], ["Nd", "2d", 0, 0.5, 0.5], ["S", "4i", 0.2368, 0, 0.707], ["S", "8j", 0.235, 0.3339, 0.7066]], "relaxed_in": "r²SCAN+rVV10", "starting_structure": "a calculated one from the Alexandria database"}, "values": {"band_gap_eV": 2.41, "gap_type": "between opposite spins", "valence_top_at": "zone-boundary point k = (0, 0, 0.5)", "conduction_bottom_at": "zone-boundary point k = (0.5, 0.5, −0.5)", "least_direct_gap_eV": 2.74, "least_direct_gap_at": "zone-boundary point k = (0, 0, 0.5)", "band_gap_with_spin_orbit_eV": null}, "ground_state": {"method": "r²SCAN+rVV10", "program": "our DFT code", "energy_above_hull_meV_per_atom": 0, "band_gap_eV": 0.81, "magnetic_order_without_the_4f_moments_of_Nd": "ferromagnetic", "kind_of_order_is_decided_in_this_method": false}, "notes_on_the_results": {"notes": ["The valence top is in the minority spin, and the conduction bottom in the other.", "The remaining notes are on the crystal's structure and ground state.", "The magnetic order is undecided, since the lowest states are too close to rank with confidence.", "The gap depends on the order: in r²SCAN+rVV10 and on the same k-points, another state, with opposed spins and no net moment, has a gap that is 0.13 eV wider."]}, "run_times": {"this_property": ["Our DFT code, HSE06 single point with band energies (12 atoms, 3×3×3 k-mesh, bands at 7 k-points, spin-polarised): 7.8 min on 16 vCPUs (Intel Xeon)."]}}